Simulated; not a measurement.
{"formula": "Eu2SiO4", "space_group": "P2_1/c", "property": "relaxed structure and formation energy", "method": {"name": "r²SCAN", "program": "dft", "known_error": "On oxides and halides in our tests, it missed measured formation enthalpies by 0.07 eV per atom and volumes by 1% on average. Its competing phases and elements may have used one too. Put on one zero, their energies agreed within 0.13 meV per atom in nine of ten, but about one magnetic run in fifty ended in another state."}, "notes": ["A learned potential took the relaxation's first steps, and DFT finished it. No distortion of lower symmetry was looked for, except any that an order of spins or orbitals brings, so the crystal may be unstable against one.", "The hull is built from a list of measured and predicted phases of these elements, in the same method. Most of those were relaxed by a learned potential and then loosely by DFT, which in a few left the potential's cell as it was.", "A label such as Eu1 counts that element's sites, in the structure's order.", "Our list of phases has no other structure of this formula, so none was compared.", "r²SCAN can make the volume of a compound of divalent Eu 5% too small.", "r²SCAN can choose the wrong magnetic order, or give one to a crystal that really has none."], "values": {"formation_energy_eV_per_atom": -3.23, "energy_above_hull_meV_per_atom": 0, "cohesive_energy_eV_per_atom": 6.14, "band_gap_eV": 0.56, "gap_is_direct": true, "least_direct_gap_eV": 0.56, "density_g_per_cm3": 6.79, "volume_Å3_per_atom": 13.83, "magnetic_order": "ferromagnetic", "kind_of_order_is_decided_in_this_method": true, "net_moment_μB_per_formula_unit": 14.0, "dimensions_of_bonding": 3, "is_polar": false, "nearest_neighbours_Å": {"Si–O": 1.62, "Eu–O": 2.39}, "neighbours": {"Eu1": "8 O at 2.52 to 2.72 Å [1 more O at 3.47 Å]", "Eu2": "8 O at 2.39 to 3.16 Å and 1 Si at 3.09 Å [1 more O at 3.28 Å]", "Si": "4 O at 1.62 to 1.65 Å [SiO₄ tetrahedron, angles 105 to 111°]", "O1 and O4": "1 Si at 1.63 to 1.64 Å and 4 Eu at 2.52 to 2.96 Å", "O2": "1 Si at 1.65 Å and 5 Eu at 2.51 to 3.16 Å", "O3": "1 Si at 1.62 Å and 3 Eu (1 at 2.39, 1 at 2.59 and 1 at 2.72 Å)"}, "shortest_distances_of_other_pairs_Å": {"Eu–Eu": 3.6}, "lowest_mixture_of_other_formulas": [{"formula": "Eu3SiO5", "space_group": "P4/ncc", "share_of_atoms": 0.643, "formation_energy_eV_per_atom": -3.163, "structure_is_by_analogy": true}, {"formula": "EuSiO3", "space_group": "C2/c", "share_of_atoms": 0.357, "formation_energy_eV_per_atom": -3.201, "structure_is_by_analogy": true}], "energy_above_that_mixture_meV_per_atom": -53}, "measured": ["Measured: band gap 2.5 eV (295 K, optical absorption edge).", "Measured: density 6.67 g/cm³ (monoclinic, single crystal, 293 K).", "Measured on Eu2SiO4 (orthorhombic, Pnma): saturation moment per atom 1.86 μB (single crystal, 0 K).", "Measured on Eu2SiO4 (orthorhombic, Pnma): saturation moment per atom 1.71 μB (powder, 0 K).", "Measured on Eu2SiO4 (Pnma): volume 14.10 Å³/atom (diffraction)."], "structure": {"cell": {"a": 5.655, "b": 7.073, "c": 10.918, "beta": 117.53}, "sites": [["Eu", "4e", 0.0248, -0.0001, 0.3023], ["Eu", "4e", 0.3104, 0.6575, 0.5761], ["Si", "4e", 0.3401, 0.2205, 0.5816], ["O", "4e", 0.1498, 0.176, 0.1385], ["O", "4e", 0.2516, 0.1832, 0.9289], ["O", "4e", 0.2872, 0.5051, 0.0689], ["O", "4e", 0.3453, 0.7351, 0.3187]], "relaxed_in": "r²SCAN", "before_relaxation": {"source": "a calculated one from the Materials Project", "space_group": "P2_1/c", "cell": {"a": 5.656, "b": 7.08, "c": 10.917, "beta": 117.57}, "sites": [["Eu", "4e", 0.0244, 0.0001, 0.3018], ["Eu", "4e", 0.3103, 0.6574, 0.5762], ["Si", "4e", 0.3404, 0.2203, 0.5818], ["O", "4e", 0.1502, 0.1764, 0.139], ["O", "4e", 0.252, 0.1827, 0.9292], ["O", "4e", 0.2872, 0.5053, 0.0686], ["O", "4e", 0.3446, 0.7358, 0.3181]]}}, "notes_on_the_results": {"notes": ["The formation energy is relative to distorted bcc Eu (antiferromagnetic in r²SCAN), diamond Si and O₂ molecules.", "The relaxed crystal is itself among the listed phases, one from the Materials Project, and the Materials Project or the COD lists a sample in its space group.", "The band gap is direct, at Γ. Both edges of the gap belong to the majority spin. The valence bands are as high at a point near k = (0.26, 0, −0.27), to within 0.01 eV. r²SCAN puts europium's filled 4f states too high, so the real gap may be much wider than r²SCAN's. Here k is in the reciprocal axes of the conventional cell."]}, "run_times": {"relaxation_and_ground_state": ["The learned potential PET-OMat, first guess at the structure, which DFT may not use (28 atoms): 10 s on 4 vCPUs (Intel Xeon).", "r²SCAN single point, 2 runs (28 atoms, spin-polarised): 40 s (24 k-points) and 1.9 min (108 k-points) on 4 vCPUs (AMD EPYC).", "r²SCAN single point, 20 runs (spin-polarised): from 16 s (28 atoms, 48 k-points, light settings) to 51 s (56 atoms, 24 k-points, light settings) on 16 vCPUs, summing to 10 min.", "r²SCAN relaxation (28 atoms, 48 k-points, spin-polarised, 5 steps): 5 s on one H100 GPU.", "r²SCAN single point with band energies, 2 runs (28 atoms, 108 k-points, spin-polarised): 30 s (bands at 15 k-points) and 2.0 min (bands at 122 k-points) on 16 vCPUs.", "Together these used 3.5 vCPU-hours and 5 s of an H100."]}}